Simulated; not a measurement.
{"formula": "MnCl3", "space_group": "C2/c", "property": "refractive index and optical absorption", "method": {"name": "r²SCAN+U+rVV10 by independent particles, moved to HSE06's gap, without excitons, local fields, phonons or spin–orbit coupling", "program": "dft", "known_error": "We have no test on magnets, and in our tests on 54 other crystals with direct gaps over 1.2 eV, it missed the refractive index measured below the gap by 3% on average."}, "notes": ["In a magnet one shift for all transitions is crude, and those within an ion's own shell, which colour many such crystals, are missing. Local fields would lower the index and the absorption most for light polarised perpendicular to its layers. In our tests on four layered semiconductors, that index less the one within the layers was 0.2 to 0.6 too high, so a large birefringence may be half the real one, and a small one many times too small or of the wrong sign.", "The onsets share the error of HSE06's gap. In our tests on 44 magnetic insulators of 3d metals, HSE06 missed the measured gap, mostly an edge of absorption, by 0.7 eV on average, and was usually too wide.", "Coordinates of k are in the reciprocal axes of the conventional cell.", "The remaining notes are on the crystal's structure and ground state.", "In our tests on five chlorides and bromides, the gap in r²SCAN with a U was up to 1.5 eV too narrow.", "r²SCAN+U+rVV10 can choose the wrong magnetic order, or give one to a crystal that really has none."], "structure": {"cell": {"a": 6.373, "b": 10.108, "c": 11.527, "beta": 93.67}, "sites": [["Mn", "4e", 0, 0.0044, 0.25], ["Mn", "4e", 0, 0.6634, 0.25], ["Cl", "8f", 0.1371, 0.1661, 0.8689], ["Cl", "8f", 0.1612, 0.1579, 0.3683], ["Cl", "8f", 0.1611, 0.4898, 0.8683]], "relaxed_in": "r²SCAN+U+rVV10 (U = 1.7 eV on Mn)", "starting_structure": "a calculated one from the Open Quantum Materials Database"}, "values": {"refractive_index_at_long_wavelengths": 2.1, "electronic_permittivity": 4.42, "refractive_index_at_589_nm": 2.36, "refractive_index_at_589_nm_by_polarisation": {"at 37° from a": 1.89, "at 41° from c": 2.47, "along b": 2.65}, "birefringence_at_long_wavelengths": 0.485, "birefringence_at_589_nm": 0.763, "abbe_number": null, "onset_of_direct_absorption_at_1_per_μm_eV": 2.23, "onset_above_band_gap_eV": 0.01, "onset_of_direct_absorption_at_10_per_μm_eV": 2.72, "direct_absorption_at_589_nm_per_μm": 0, "efficiency_of_an_ideal_solar_cell_0.5_μm_thick_by_direct_absorption_percent": 15.4}, "ground_state": {"method": "r²SCAN+U+rVV10", "program": "dft", "energy_above_hull_meV_per_atom": 0, "magnetic_order": "antiferromagnetic"}, "notes_on_the_results": {"notes": ["Every transition is moved up by 1.09 eV, which makes the least direct gap 2.22 eV, as in HSE06. That is also its band gap.", "The transition across r²SCAN+U+rVV10's least direct gap, at the zone-boundary point k = (0.5, 0.5, −0.5), is forbidden or nearly so: its Kane energy 2|p|²/m is under 0.01 eV. No transition at that point up to 3.0 eV higher has a mean Kane energy of 1 eV.", "The polarisations' onsets lie close together: their spread, from where one reaches 1 per μm to where all do, is 0.04 eV.", "Up to 9 eV, the mean ε₂, smoothed by 0.1 eV, has peaks of 0.66 at 2.4 eV, 5.2 at 2.9 eV, 3.2 at 4.0 eV and 4.3 at 5.5 eV.", "The mean index rises by 0.2732 from 656 to 486 nm, for an Abbe number of 5.0, which doesn't count, since the crystal absorbs at or near those wavelengths.", "Sunlight (AM1.5G) offers 10.3 mA/cm² above the band gap of 2.22 eV, of which a film 500 nm thick on a mirror, with no reflection at its front, absorbs 8.7. With only the radiative loss of a perfect absorber with that gap, a film's efficiency would be 15.4%."]}, "run_times": {"this_property": ["HSE06 single point with band energies (16 atoms, 24 k-points, bands at 3 k-points, spin-polarised): 91 s on 16 vCPUs (Intel Xeon).", "r²SCAN+U+rVV10 single point with independent-particle optics (16 atoms, 120 k-points, 60-point k-mesh for the optics, 161 bands, k·p interpolation between the k-points, spin-polarised): 2.4 min on 16 vCPUs (Intel Xeon).", "r²SCAN+U+rVV10 single point with independent-particle optics (16 atoms, 120 k-points, 1 k-point for the optics, 44 empty bands, spin-polarised): 51 s on 16 vCPUs (AMD EPYC).", "Together these used 77 vCPU-minutes."]}}